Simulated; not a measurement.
{"formula": "VCoPt14", "space_group": "P4/mmm", "property": "magnetic ground state among collinear orders", "method": {"name": "r²SCAN", "program": "dft", "known_error": "On metals of V to Ni other than oxides and halides in our tests, it told rightly whether a magnet has a net moment or is an antiferromagnet in 82 of 96, made strong magnets' net moments 14% too large on average, and gave moments to 13 of 22 that have no magnetic order. Its competing phases and elements may have used any of our builds. Put on one zero, their energies agreed within 0.13 meV per atom in nine of ten, but about one magnetic run in fifty ended in another state."}, "notes": ["The moments are spins alone, and a site's is that within a sphere whose radius is about 0.4 of its atom's shortest bond.", "A label such as Pt2 counts that element's sites, in the structure's order.", "The values with spin–orbit coupling rest on a further run, with no atom moved and the spins started along c. All the others leave it out.", "Moments that are too large can reverse the polarisation's sign, as they do in iron.", "r²SCAN puts the magnetic metals Cr, Fe and Co too low in energy beside many of their compounds, so one that has been made can seem unstable, most of all where that element is among its competing phases.", "In our tests r²SCAN made most magnetic metals' net moments too large, a few by over half. A weak moment can be several times too large, and even a large one may not be real."], "caution": "Some of these results are doubtful; see the notes after them.", "values": {"magnetic_order": "ferrimagnetic", "kind_of_order_is_decided_in_this_method": false, "net_moment_μB_per_formula_unit": 2.8, "magnetisation_T": 0.14, "site_moments_μB": {"V": -1.25, "Co": 2.3, "Pt2": 0.11, "Pt3": 0.14, "Pt4": 0.21, "Pt5": 0.16}, "spin_polarisation_at_fermi_level_percent": -9, "with_spin_orbit": {"sizes_of_spin_moments_μB": {"V": 1.18, "Co": 2.28, "Pt": {"from": 0.03, "to": 0.22}}, "net_spin_moment_μB_per_formula_unit": 2.82}, "without_it_on_the_same_k_points": {"sizes_of_spin_moments_μB": {"V": 1.11, "Co": 2.31, "Pt": {"from": 0.04, "to": 0.27}}, "net_spin_moment_μB_per_formula_unit": 3.61}, "list_of_orders": [{"order": "the ground state's order (spins opposed in all of the Co–V pairs at 3.90 Å, none of the V–V pairs at 5.52 Å and none at 7.86 Å)", "energy_meV_per_magnetic_atom": 0}, {"order": "spins opposed in none of the Co–V pairs at 3.90 Å, none of the V–V pairs at 5.52 Å and all at 7.86 Å", "energy_meV_per_magnetic_atom": 3.7}, {"order": "spins opposed in all of the Co–V pairs at 3.90 Å, none of the V–V pairs at 5.52 Å and all at 7.86 Å", "energy_meV_per_magnetic_atom": 6.9}]}, "structure": {"cell": {"a": 5.51, "c": 7.876}, "sites": [["V", "1a", 0, 0, 0], ["Co", "1c", 0.5, 0.5, 0], ["Pt", "1b", 0, 0, 0.5], ["Pt", "1d", 0.5, 0.5, 0.5], ["Pt", "2e", 0, 0.5, 0.5], ["Pt", "2f", 0, 0.5, 0], ["Pt", "8r", 0.249, 0.249, 0.2409]], "relaxed_in": "r²SCAN", "starting_structure": "a calculated one from the Alexandria database"}, "ground_state": {"method": "r²SCAN", "program": "dft", "energy_above_hull_meV_per_atom": 20}, "notes_on_the_results": {"notes": ["By their coarse meshes of k-points, the list's energies can be several meV off.", "The polarisation is averaged over about 0.1 eV, and is negative since it favours the minority spin.", "The magnetic order is undecided, since the lowest states are too close to rank with confidence. One of them has opposed spins and no net moment, and the values are for another. Spins are opposed in all of the Co–V pairs at 3.90 Å and in none of the Co–Co pairs at 5.51 Å.", "This is the lowest state found from ten collinear starts. The list's distances and energies, per V or Co atom, are from rougher runs with fewer k-points, on the structure relaxed from parallel spins. Some spins of a parallel start turned over by themselves, so there is no relaxed parallel state to compare with. The list leaves out further states, from +10.0 up."]}}